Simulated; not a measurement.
{"formula": "CoReO4", "space_group": "Cmmm", "property": "Bader charges", "method": {"name": "r²SCAN+U (U = 2.3 eV on Co), with Bader's analysis of the density", "program": "our DFT code", "known_error": "In our tests on over 100 crystals, our DFT code's and VASP's mean charges of an element differed by 0.01 e in the median, and by about 0.3 e at most, in perchlorates, where our DFT code's match a calculation with all the electrons."}, "notes": ["A Bader charge is not an oxidation state: in a salt it's usually smaller, and in an alloy it also counts how the atoms share the space.", "Our own script averages the atoms' charges, and gives any maximum of the density on a bond between two like atoms of a non-metal or metalloid to those atoms.", "The values leave out spin–orbit coupling.", "The remaining notes are on the crystal's structure and ground state.", "A non-collinear magnetic order, of which none was calculated, may be lower.", "The magnetic orders were compared without spin–orbit coupling, which is strong on Re, and can change which is lowest.", "r²SCAN+U can choose the wrong magnetic order, or give one to a crystal that really has none."], "caution": "The crystal's structure or ground state is in some doubt; see the notes after the results.", "values": {"mean_charges_e": {"Co": 1.51, "Re": 2.84, "O": -1.09}, "mean_basin_volumes_Å3": {"Co": 8.7, "Re": 9.7, "O": 11.6}}, "structure": {"cell": {"a": 6.413, "b": 6.572, "c": 3.073}, "sites": [["Co", "2a", 0, 0, 0], ["Re", "2c", 0.5, 0, 0.5], ["O", "4h", 0.2156, 0, 0.5], ["O", "4i", 0, 0.3104, 0]], "relaxed_in": "r²SCAN+U (U = 2.3 eV on Co)", "starting_structure": "a calculated one from the Materials Project"}, "ground_state": {"method": "r²SCAN+U", "program": "our DFT code", "energy_above_hull_meV_per_atom": 34, "magnetic_order": "antiferromagnetic"}, "notes_on_the_results": {"notes": ["The remaining notes are on the crystal's structure and ground state.", "The crystal lies 34 meV per atom above another structure of this formula, one from our own calculations in space group C2/m.", "The crystal has moments on Re, which has no U, and in our tests on such compounds the gap in r²SCAN+U was typically a third of HSE06's."]}, "run_times": {"this_property": ["Our DFT code, r²SCAN+U single point with Bader charges (12 atoms, 288 k-points, spin-polarised): 19 s on 16 vCPUs (AMD EPYC)."]}}